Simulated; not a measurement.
{"formula": "TiV5", "space_group": "C2/m", "property": "Bader charges", "method": {"name": "r²SCAN, with Bader's analysis of the density", "program": "our DFT code", "known_error": "In our tests on over 100 crystals, our DFT code's and VASP's mean charges of an element differed by 0.01 e in the median, and by about 0.3 e at most, in perchlorates, where our DFT code's match a calculation with all the electrons."}, "notes": ["Sites are numbered by element in the order of the structure's list, and are given only where an element's atoms differ by 0.05 e or more.", "A Bader charge is not an oxidation state: in a salt it's usually smaller, and in an alloy it also counts how the atoms share the space.", "Our own script averages the atoms' charges, and gives any maximum of the density on a bond between two like atoms of a non-metal or metalloid to those atoms.", "Electrons between the atoms, as in an electride, count as an atom's unless the density has a maximum there.", "The remaining notes are on the crystal's structure and ground state.", "r²SCAN can give a metal moments that are too large, or that the real one lacks, and can choose the wrong order.", "r²SCAN's large moments on V made several metals' volumes over 5% too large in our tests."], "values": {"mean_charges_e": {"Ti": 0.83, "V": -0.17}, "charges_of_unlike_sites_e": {"V1": -0.12, "V2": -0.18, "V3": -0.17}, "mean_basin_volumes_Å3": {"Ti": 11.6, "V": 15.0}}, "structure": {"cell": {"a": 9.353, "b": 4.263, "c": 5.334, "beta": 125.56}, "sites": [["Ti", "2a", 0, 0, 0], ["V", "2c", 0, 0, 0.5], ["V", "4i", 0.3332, 0, 0.6575], ["V", "4i", 0.3332, 0, 0.16]], "relaxed_in": "r²SCAN", "starting_structure": "a calculated one from the Alexandria database"}, "ground_state": {"method": "r²SCAN", "program": "our DFT code", "energy_above_hull_meV_per_atom": 11, "magnetic_order": "antiferromagnetic"}, "run_times": {"this_property": ["Our DFT code, r²SCAN single point with Bader charges (12 atoms, 576 k-points, spin-polarised): 58 s on 16 vCPUs (Intel Xeon)."]}}